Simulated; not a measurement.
{"formula": "Ac2SeF4", "space_group": "R-3m", "property": "band gap", "method": {"name": "HSE06, without phonons or spin–orbit coupling, but for the values that name the coupling", "program": "dft", "known_error": "In our tests on crystals other than halides to which it gave 4 to 6 eV, HSE06 missed 14 measured band gaps by 0.4 eV on average, nearly always too narrow, and 28 edges of absorption by as much, either way."}, "notes": ["The change that spin–orbit coupling makes to the gap is from HSE06 made self-consistent with it.", "Coordinates of k are in the reciprocal axes of the conventional cell."], "values": {"band_gap_eV": 4.74, "gap_type": "direct", "valence_top_at": "zone-boundary point k = (0, 0, 1.5)", "conduction_bottom_at": "zone-boundary point k = (0, 0, 1.5)", "least_direct_gap_eV": 4.74, "band_gap_with_spin_orbit_eV": 4.56, "least_direct_gap_with_spin_orbit_eV": 4.56}, "structure": {"cell": {"a": 4.326, "c": 23.972}, "sites": [["Ac", "6c", 0, 0, 0.2432], ["Se", "3a", 0, 0, 0], ["F", "6c", 0, 0, 0.1383], ["F", "6c", 0, 0, 0.4322]], "relaxed_in": "r²SCAN", "starting_structure": "a calculated one from the Alexandria database"}, "ground_state": {"method": "r²SCAN", "program": "dft", "energy_above_hull_meV_per_atom": 0, "band_gap_eV": 4.28, "band_gap_with_spin_orbit_eV": 4.11, "magnetic_order": "none"}, "run_times": {"this_property": ["HSE06 single point with band energies (7 atoms, 49 k-points, bands at 3 k-points): 14 s on 16 vCPUs (AMD EPYC).", "HSE06 single point (7 atoms, 32 k-points): 7 s on 16 vCPUs (AMD EPYC).", "HSE06+SOC single point (7 atoms, 32 k-points): 1.8 min on 16 vCPUs (AMD EPYC).", "Together these used 35 vCPU-minutes."]}}